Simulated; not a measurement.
{"film": "Cu", "face": "Cu(111)", "precursor": "Cu(dmap)2", "co_reactants": ["Si2H6"], "abbreviations": {"Hdmap": "1-dimethylamino-2-propanol, C5H13NO", "dmap": "1-dimethylamino-2-propoxide, C5H12NO"}, "about": "A calculated cycle of thermal atomic layer deposition (ALD), in growth on one face of the film itself, so it says nothing of nucleation on another material. Its values are calculated, and use a measurement only where they say so. The precursor and the process may never have been tried, and volatility wasn't calculated. * marks an adsorbed species, (g) a gas and (s) a solid. Formulas show which atoms are joined, and no multiple bonds.", "caveat": "In rev-vdW-DF2's tests of this slab with Cl, CO and an adatom, a finer k-mesh than the energies' moved an energy of adsorption by up to 0.02 eV (1.4%), a wider cell (where the site was the same) by 0.03 eV (2.2%), and more held layers by 0.04 eV (3.0%), where the percentages are of those energies' mean size.", "series": ["Thermal ALD on Cu(111) with Si2H6, in which the metal's precursor changes", "Thermal ALD on Cu(111) from Cu(dmap)2, in which the co-reactant changes", "Thermal ALD from Cu(dmap)2 and Si2H6, in which the film or its face changes"], "conditions": "Cu(dmap)2 at 10 Pa for 2 s, then Si2H6 at 100 Pa for 10 s, each followed by 5 s in vacuum.", "method": {"slab": "The slab was cut from the crystal at rev-vdW-DF2's lattice (a = 3.608 Å), and is 6.2 Å thick, with its lowest 50% of atoms held.", "dft": "Plane-wave PAW DFT in our DFT code. Each adsorbed fragment and each step was calculated alone on a slab about 11 to 14 Å wide. Learned potentials proposed poses and paths, and rev-vdW-DF2 gave the structures and the adsorbates' harmonic vibrations. r²SCAN+rVV10, optB88-vdW and RPBE are single points on those. optB88-vdW is close kin to rev-vdW-DF2, so their agreement shows little. RPBE has no dispersion, and can leave a molecule unbound on those structures, which acts as a false barrier to its landing, so its kinetics means little for bulky precursors.", "network": "The steps were listed by rule: the loss of each ligand, the scissions of small fragments, chosen transfers of H and of ligands, and the ways to volatile products. A step outside that list may be faster. A metal complex or silane that any of our cycles doses is taken only in the pose in which it lands, even where a step makes it on the face. Some have a form that is lower by 0.2 to about 2 eV, so such a step can be far too slow. A larger ligand breaks down only by the one or two routes that a rough search with the learned potential PET-MAD found easiest, and takes H in one order. That choice matters: for one Ru precursor, adding other cycles' carbon fragments cut the growth 7 to 600 times, and the precursor's own deposition thousands of times.", "rates": "Harmonic transition-state theory, on the adsorbates' own modes less a saddle's lowest, with those under 50 cm⁻¹ raised to that, and ideal gases with their full entropy. There's no tunnelling, and equivalent paths count once. Diffusion and a molecule's landing in its adsorbed state are assumed to have no barrier. An atom joins or leaves a solid, with no barrier, as a bare adatom. On a flat face a lone one usually lies well above the solid, so the last ligand may leave more easily at a real step or island. A metal atom can also do so with one of the face's O, as at a kink, and in a further run with one halogen. Either can give etching, which may or may not be real. Where DFT's layers of a compound film's own elements, or of Al or Zn, gather into islands, atoms also pass straight between those and the solids, which can speed etching as well as growth, though a step's values are a lone adatom's. Other atoms first have to leave theirs.", "simulation": "Our own mean-field rate equations, with 15 sites a nm² and nothing fitted to measurements, ran from the clean face for up to 100 cycles. Residues can go on building up for thousands, so even a growth that isn't marked as still changing may later fall, or stop. By-products never return, one with a metal, Si or B but no C or H leaves no faster than its vapour pressure in that functional allows (where it isn't also a reactant, and the calculated solids and 100 Pa of O2 can make it up; RPBE's is often many powers of ten above the others', and can give false etching), and the face keeps its structure. In a cycle, residues stay on top and block the face, and a solid that their chemical potentials favour is only noted. The precursor was also run by itself, on the steps that all its cycles on this face share, and once more with its metal's carbides, nitrides, oxides and phosphides free to grow and one atomic layer of the film within reach. Any carbon of its own can also become graphite, with no barrier, in a third such run, and in no other. In those three its own O, and its N except on a nitride, are crowded as its other fragments are. No other solid has a surface of its own, so the model can miss the growth of an oxide that ends a real window. The cycles ended sooner only where they repeated exactly, or were very slow to integrate. Any others are marked as still changing if their deposit varied by over 5% plus 0.005 atoms a nm² in the last 30, unless they swing. A swing's mean can depend on the time steps. Si or B that nothing takes up stays adsorbed, so its dose limits itself by assumption. Bare foreign adatoms that are under 1e-20 a site name no solid, unless the face also holds islands of them, or bare carbon chains.", "crowding": "A fragment's binding weakens as in DFT's layers of it, or of one with the same two or more atoms other than H, and steeply beyond the densest, which a small cell can make too sharp for a large ligand. Any other, and NH3, is raised by the layer's spreading pressure times its van der Waals footprint, and if it's volatile by at most its binding. Any attraction in DFT's layers is left out, unless single atoms gather into islands. A gas with a calculated vapour pressure counts as volatile above 1e-4 Pa, a sharp switch that can itself start or stop the growth. Only this cycle's own layers lend their curves, so another cycle on this face may crowd the same fragment differently. A molecule that may lie on top of the layer takes almost no room, so one that evaporates slowly can pile up past a layer. A metal complex's saddle is raised as its reactants are, and any other by the mean of its two sides. There are no hydrogen bonds between unlike species, so NH3 and H2O are hindered too much. In 5678 of our rev-vdW-DF2 calculations of a fragment or a saddle in a layer of another, made after this rule was chosen, the mean rise was 0.52 eV, and 0.80 eV by this rule, whose mean error was 0.50 eV (77% of the rises' mean size). 40% of those layers were of O, CO, Cl or F, and 75% on pure metals. A full layer can jam, since a step's products need their whole size in it, which can give a false lack of growth. Growth can be very sensitive to those sizes: making one residue 7% smaller cut one cycle's a hundredfold, and giving fragments that differ only in H their own sizes, in place of one, moved some onsets by over 200 K, in several functionals alike. The model also assumes that H crowds only H, that bare metal atoms crowd only each other, that a co-reactant's own O, N, halogen, Si, B, Al or Zn species crowd only each other (but for O beside a halide or oxide precursor), and that all the rest crowd each other. In DFT's layers those groups do crowd each other. The assumption stands in for a real layer's defects and for reactions on top of it, so the groups' amounts can add up to more than a real face holds. One further run has a single group. Where a layer was calculated in two cells, and its lone fragment binds more strongly in the wider one than in the narrower, that gain is left out, as is any smaller repulsion."}, "checks_against_measurements": ["This model missed our pass mark against published processes (70% of each outcome right, and temperatures within 50 K, better than guessing their median and 75% in order). So did an earlier version, whose cases guided its changes. It ran at its own doses, on flat faces, and is fitted to no case, but wasn't built blind to any. Growth counted, self-limited or not, at any temperature that the paper tried, unless one foreign solid stayed favoured. The figures are rev-vdW-DF2's. Its new cases are too few for a pass. Of 6 processes that grew the metal, it grew it in 3, but all of those are just old cases with one more dose. In 6 that grew an oxide or a nitride, it grew no metal, but nothing else either. For 7 precursors, its temperatures of decomposition were a mean 219 K from the published ones (42% of the absolute temperature; +162 K with its sign), or 120 K (23%; +40 K) if their carbon can become graphite, against 85 K for guessing their median. Many of the published ones are only upper bounds, and one is disputed. On the old cases, which are no test of the changes, it grew the metal in 19 of the 24 that did (RPBE in 4, and rev-vdW-DF2 in 2 if every adsorbate crowds every other), and wrongly in 3 of the 11 that didn't. It was off by 78 K (16%; +58 K) in 18 lowest reported temperatures of growth, against 47 K for guessing, and by 267 K (50%; +255 K) in 8 of decomposition, or 126 K (24%; +37 K) with graphite, against 86 K. Temperatures outside 50 to 650 °C count as those ends, and without graphite 9 of the 15 precursors didn't decompose below 650 °C. Most of the processes that grew the metal burn the ligands of Ru, Rh or Ir, and none confirms the model's growth from a chloride, or of a silicide or an aluminide.", "The model also missed our pass mark on published processes for Co, Cu, Ni, Pt, W and four nitrides, with no silicide or aluminide among them. They were listed beforehand, but the model was then changed after runs on closely related cycles, and a few weren't calculated. In rev-vdW-DF2 it grew the metal in 13 of 15 that did (7 if every adsorbate crowds every other, and 4 in RPBE), though two of those were only a Cu precursor's own decomposition. The count stayed at 13 until more of nitrogen's steps were added, which made it 14, but that came after these results had been seen, so the gain is no test. It grew the metal in just 2 of 12 more that had been set aside as poorer tests. It grew a conducting nitride in 2 of 10 that did, and only from 450 °C. Of 28 that gave an oxide, another nitride or nothing, it wrongly grew the conductor in 11 (4 with that crowding), and nothing in 14. With O₂ or O₃ as the only co-reactant, all 12 processes of Co, Cu, Ni and W really gave oxides, but it gave the metal in 7. It was off by a mean 122 K (23% of the absolute temperature; +89 K with its sign) in 11 lowest reported temperatures of growth, most of all on the nitrides, against 79 K for guessing their median. In 11 temperatures of decomposition, many only bounds and none on Cu or Ni, it was off by 264 K (51%; +264 K), or 135 K (26%; +84 K) with graphite, against 66 K. Those figures count as 650 °C the 2 that didn't grow below that, and the 7 that didn't decompose (1 with graphite).", "Against the tabulated enthalpies of 26 whole reactions of 12 precursors (halides, carbonyls and RuO₄), for each molecule of precursor, the mean absolute error was 1.57 eV (47% of the mean size) in rev-vdW-DF2, 1.59 (47%) in r²SCAN+rVV10, 1.94 (57%) in optB88-vdW and 1.76 (52%) in RPBE. Every one was too far uphill in every method, so the methods' spread doesn't show this error. VASP repeated three of them in all but RPBE, and was a further 0.05 to 0.36 eV uphill (2% to 13% of the error). In rev-vdW-DF2, 93 differences between them of over 0.3 eV (5.1 on average) were 15% off, and 95% had the right sign. So rev-vdW-DF2 missed our pass mark (0.5 eV and 15%). For 3 that burn two precursors' ligands, the mean absolute error was 5.53 eV (8.9% of the mean size) in rev-vdW-DF2, 4.46 (7.1%) in r²SCAN+rVV10, 5.67 (9.1%) in optB88-vdW and 4.88 (7.8%) in RPBE. So rev-vdW-DF2 missed our pass mark (the same).", "Against 15 barriers of small molecules on Ru, Rh, Ir and NiAl, derived from measurements (three are those of functionals that match molecular beams, one of them RPBE), the mean absolute error was 0.41 eV (46% of the mean size) in rev-vdW-DF2, 0.50 (55%) in r²SCAN+rVV10, 0.35 (39%) in optB88-vdW and 0.16 (18%) in RPBE. On average rev-vdW-DF2 put the 7 from the gas 0.56 eV (77%) too low, the 5 splittings on the surface 0.29 eV (31%) too low and the 3 recombinations 0.28 eV (22%) too high. In rev-vdW-DF2, 29 differences between them of over 0.2 eV (0.87 on average) were 58% off, and 86% had the right sign. So rev-vdW-DF2 missed our pass mark (0.2 eV and 25%, with differences under 50% off and 85% right in sign). RPBE met it. Trends between faces are barely tested. No measured case had a halogen, a precursor or a large ligand, or was on Mo or a silicide.", "Against 9 binding energies of H, O and small molecules on Ru, Rh and Ir, derived from measurements, the mean absolute error was 0.33 eV (29% of the mean size) in rev-vdW-DF2, 0.49 (43%) in r²SCAN+rVV10, 0.33 (29%) in optB88-vdW and 0.29 (25%) in RPBE. In rev-vdW-DF2, all of them were too strong. RPBE's error is mostly that of NH₃ and two alkanes, which it binds too weakly or not at all. In rev-vdW-DF2, 7 differences between them of over 0.2 eV (0.61 on average) were 25% off, and 100% had the right sign. So rev-vdW-DF2 missed our pass mark (0.2 eV and 25%, with differences under 50% off and 85% right in sign). Trends between faces are barely tested. No measured case had a halogen, a precursor or a large ligand, or was on Mo or a compound."], "this_network": {"fragments": 97, "steps": {"with a saddle": 148, "with no saddle on their lowest proposed path": 1, "with an estimated top": 1, "left out for want of a value": 1}, "layers": 20, "left_out": ["SiH3OCH(CH2N(CH3)2)(CH3)* → dmap* + SiH3*"]}, "how_steps_are_given": "Each functional's list is the reaction energy and the barrier (electronic, in eV), and log10 of the rate constant per second at 200, 300 and 400 °C. All are for the bare face, and count from reactants that lie apart, so crowding changes them. A rate is the constant times each reactant's coverage, and a landing's is for one site at its dose's pressure. The bonds and the prefactor are rev-vdW-DF2's, and the prefactor goes with the electronic barrier at 300 °C. The lists of fastest steps rank only scissions, chosen transfers and desorption, and not additions or most other reverse steps, which may be faster.", "cycle": {"simulation": "rev-vdW-DF2's at 50 °C", "outcome": "unlimited growth", "its last cycle's balance for each Cu atom, to two figures, without traces but with side reactions, which an endless supply of gas can make huge": "Cu(dmap)2(g) → Cu(s) + 0.32 Hdmap(g) + 1.7 CH3N(CH3)CH2C(CH3)O(g) + 0.67 H2(g)", "route": "One closed route along that cycle's net flows, for one unit of Cu. Others run beside it, so its net reaction needn't be the balance. On balance this route takes up no Si2H6.", "net": {"reaction": "Cu(dmap)2(g) → Cu(s) + 2 CH3N(CH3)CH2C(CH3)O(g) + H2(g)", "electronic energy, and free energy at 200, 300 and 400 °C with each gas at 1 bar, in eV": {"rev-vdW-DF2": [0.31, -1.78, -2.15, -2.52], "r²SCAN+rVV10": [0.69, -1.4, -1.77, -2.14], "optB88-vdW": [0.39, -1.7, -2.07, -2.44], "RPBE": [-0.35, -2.44, -2.81, -3.18]}, "agreement": "The functionals agree on the sign at 300 °C, where they differ by up to 1.04 eV, or 47% of its mean size.", "by_other_methods": {"about": "Enthalpy at 298 K, partly from measurement. The gases and the solid's free atoms are in each method, in Gaussians, with rev-vdW-DF2's vibrations. The atoms condense by their elements' measured enthalpies of sublimation (CRC Handbook, 2000), and a compound forms from its elements in rev-vdW-DF2. It has no spin–orbit coupling, whose lowering of a heavy atom would put deposition further downhill. No rate or simulation uses it. Against the tabulated enthalpies of 12 reductions of gaseous halides and oxides by H₂, the mean absolute error was 0.46 eV (20% of the mean size) in ωB97M-V, 0.55 (23%) in ωB97M(2) and 0.35 (15%) in CCSD(T). So ωB97M-V missed our pass mark (0.5 eV and 15%). On the 26 reactions by which the slabs' methods were checked, the mean absolute error was 0.72 eV (21% of the mean size) in ωB97M-V, 0.85 (25%) in ωB97M(2) and 0.32 (9.4%) in CCSD(T). On the 3 that burn ligands, the mean absolute error was 1.68 eV (2.7% of the mean size) in ωB97M-V, 1.68 (2.7%) in ωB97M(2) and 0.32 (2.1%) in CCSD(T) (on the 1 that gave a value). No scored case had Rh or Ir.", "enthalpy_at_25_°C_eV": {"ωB97M-V": 0.3, "ωB97M(2)": 0.35}}}, "doses": [{"dose": "Cu(dmap)2", "sum": "Cu(dmap)2(g) → Cu(s) + 2 CH3N(CH3)CH2C(CH3)O(g) + H2(g)", "steps": [{"step": "Cu(dmap)2(g) → Cu(dmap)2*", "rev-vdW-DF2": [-2.25, 0.0, 3.7, 3.7, 3.6], "r²SCAN+rVV10": [-2.65, 0.0, 3.7, 3.7, 3.6], "optB88-vdW": [-2.51, 0.0, 3.7, 3.7, 3.6], "RPBE": [0.02, 0.02, -2.1, -1.9, -1.8]}, {"step": "Cu(dmap)2* → Cu(CH3N(CH3)CH2C(CH3)O)(dmap)* + H*", "times": "2", "rev-vdW-DF2": [0.14, 0.81, 6.4, 7.6, 8.5], "r²SCAN+rVV10": [0.08, 0.78, 6.6, 7.8, 8.7], "optB88-vdW": [0.21, 0.86, 5.8, 7.1, 8.1], "RPBE": [-0.06, 0.95, 4.8, 6.4, 7.4], "bonds_at_the_saddle": "C–H 1.72 Å", "log10_prefactor": 14.7}, {"step": "Cu(CH3N(CH3)CH2C(CH3)O)(dmap)* → Cu(dmap)* + CH3N(CH3)CH2C(CH3)O*", "times": "2", "note": "Its lowest proposed path had no saddle. Any further barrier is the height of a pose on that path over the lowest one.", "rev-vdW-DF2": [0.1, 0.14, 11.6, 11.9, 12.1], "r²SCAN+rVV10": [0.0, 0.1, 12.1, 12.5, 12.7], "optB88-vdW": [0.13, 0.13, 11.3, 11.6, 11.9], "RPBE": [0.32, 0.37, 9.3, 10.0, 10.5], "log10_prefactor": 13.2}, {"step": "Cu(dmap)* → Cu* + dmap*", "rev-vdW-DF2": [0.28, 0.6, 7.0, 8.0, 8.8], "r²SCAN+rVV10": [0.29, 0.63, 6.6, 7.7, 8.5], "optB88-vdW": [0.26, 0.57, 7.2, 8.2, 8.9], "RPBE": [0.52, 0.63, 6.7, 7.8, 8.5], "bonds_at_the_saddle": "Cu–N 3.01 Å", "log10_prefactor": 13.3}, {"step": "Cu(dmap)* + dmap* → Cu(dmap)2*", "rev-vdW-DF2": [0.47, 0.73, 5.4, 6.7, 7.6], "r²SCAN+rVV10": [0.74, 0.88, 3.7, 5.3, 6.5], "optB88-vdW": [0.4, 0.66, 6.1, 7.3, 8.1], "RPBE": [0.17, 0.76, 5.1, 6.4, 7.4], "bonds_at_the_saddle": "Cu–O 2.57 Å", "log10_prefactor": 13.1}, {"step": "CH3N(CH3)CH2C(CH3)O* → CH3N(CH3)CH2C(CH3)O(g)", "times": "2", "rev-vdW-DF2": [0.86, 0.86, 9.5, 10.9, 11.9], "r²SCAN+rVV10": [1.2, 1.2, 5.9, 8.0, 9.4], "optB88-vdW": [1.0, 1.0, 8.0, 9.7, 10.9], "RPBE": [-0.52, 0.0, 13.0, 13.1, 13.1], "log10_prefactor": 18.5}, {"step": "2 H* → H2*", "rev-vdW-DF2": [0.37, 0.91, 4.5, 6.2, 7.4], "r²SCAN+rVV10": [0.67, 1.01, 3.6, 5.4, 6.7], "optB88-vdW": [0.27, 0.94, 4.3, 6.0, 7.2], "RPBE": [0.19, 0.94, 4.3, 6.0, 7.2], "bonds_at_the_saddle": "H–H 1.00 Å", "log10_prefactor": 14.2}, {"step": "H2* → H2(g)", "rev-vdW-DF2": [0.04, 0.04, 11.2, 11.1, 11.0], "r²SCAN+rVV10": [0.05, 0.05, 11.1, 11.1, 11.0], "optB88-vdW": [0.05, 0.05, 11.1, 11.0, 11.0], "RPBE": [-0.02, 0.0, 11.9, 11.6, 11.5], "log10_prefactor": 11.4}, {"step": "Cu* → Cu(s)", "reaction_energy_eV": {"rev-vdW-DF2": -0.81, "r²SCAN+rVV10": -0.97, "optB88-vdW": -0.76, "RPBE": -0.7}}]}]}, "competing_reactions": {"fastest_steps_of_each_reactant_and_ligand": {"Cu(dmap)2*": [{"step": "Cu(dmap)2* → Cu(dmap)* + dmap*", "rev-vdW-DF2": [-0.47, 0.26, 9.4, 9.9, 10.2], "r²SCAN+rVV10": [-0.74, 0.14, 10.6, 10.9, 11.1], "optB88-vdW": [-0.4, 0.27, 9.3, 9.8, 10.2], "RPBE": [-0.17, 0.59, 5.8, 6.9, 7.7], "bonds_at_the_saddle": "Cu–O 2.57 Å", "log10_prefactor": 12.1}, {"step": "Cu(dmap)2* → Cu(CH3N(CH3)CH2C(CH3)O)(dmap)* + H*", "values": "as above"}, {"step": "Cu(dmap)2* + H* → Cu(dmap)* + Hdmap*", "note": "Its top is the highest of several saddles.", "rev-vdW-DF2": [-0.18, 0.75, 6.0, 7.3, 8.2], "r²SCAN+rVV10": [-0.1, 0.9, 4.3, 5.9, 7.1], "optB88-vdW": [-0.13, 0.77, 5.6, 7.0, 8.0], "RPBE": [-0.28, 0.86, 4.8, 6.3, 7.4], "bonds_at_the_saddle": "Cu–O 1.95 Å, O–H 1.49 Å", "log10_prefactor": 13.8}, {"step": "Cu(dmap)2* → Cu(dmap)2(g)", "rev-vdW-DF2": [2.25, 2.25, -5.4, -1.3, 1.5], "r²SCAN+rVV10": [2.65, 2.65, -9.7, -4.8, -1.5], "optB88-vdW": [2.51, 2.51, -8.2, -3.6, -0.4], "RPBE": [-0.02, 0.0, 13.0, 13.1, 13.1], "log10_prefactor": 18.4}], "Si2H6*": [{"step": "Si2H6* → SiH3SiH2* + H*, with no saddle by assumption", "note": "Many starts of Si2H6* fell apart as they relaxed on the learned potential PET-MAD, so the simulation lets it split and rejoin with no saddle, beside any path that has one. DFT didn't test that.", "reaction_energy_eV": {"rev-vdW-DF2": -0.14, "r²SCAN+rVV10": -0.26, "optB88-vdW": -0.06, "RPBE": -0.07}}, {"step": "Si2H6* → SiH3SiH2* + H*", "rev-vdW-DF2": [-0.14, 0.13, 12.6, 12.8, 12.9], "r²SCAN+rVV10": [-0.26, 0.11, 12.9, 13.0, 13.1], "optB88-vdW": [-0.06, 0.18, 12.1, 12.4, 12.6], "RPBE": [-0.07, 0.16, 12.3, 12.5, 12.7], "bonds_at_the_saddle": "Si–H 2.06 Å", "log10_prefactor": 13.9}, {"step": "Si2H6* → 2 SiH3*", "rev-vdW-DF2": [-0.2, 0.07, 12.4, 12.5, 12.6], "r²SCAN+rVV10": [-0.2, 0.1, 12.0, 12.2, 12.3], "optB88-vdW": [-0.22, 0.05, 12.5, 12.6, 12.7], "RPBE": [-0.24, 0.06, 12.4, 12.5, 12.6], "bonds_at_the_saddle": "Si–Si 3.61 Å", "log10_prefactor": 13.1}, {"step": "Si2H6* → Si2H6(g)", "rev-vdW-DF2": [0.98, 0.98, 6.5, 8.2, 9.5], "r²SCAN+rVV10": [1.53, 1.53, 0.7, 3.4, 5.4], "optB88-vdW": [0.82, 0.82, 8.2, 9.6, 10.7], "RPBE": [-0.05, 0.0, 13.0, 13.1, 13.1], "log10_prefactor": 16.9}], "dmap*": [{"step": "dmap* → CH3N(CH3)CH2C(CH3)O* + H*", "rev-vdW-DF2": [0.72, 1.18, 2.8, 4.7, 6.1], "r²SCAN+rVV10": [0.82, 1.28, 1.8, 3.8, 5.3], "optB88-vdW": [0.74, 1.22, 2.4, 4.4, 5.8], "RPBE": [0.42, 1.1, 3.7, 5.4, 6.7], "bonds_at_the_saddle": "C–H 1.68 Å", "log10_prefactor": 15.1}]}, "the_precursor_alone": {"about": "One dose and purge of the precursor on the clean face at 400 °C, in rev-vdW-DF2's simulation.", "gases_given_off_less_taken_up_per_nm2": {"CH3N(CH3)CH2C(CH3)O(g)": 250000, "Cu(dmap)2(g)": -120000, "H2(g)": 120000, "Hdmap(g)": 360}, "left_on_each_nm2": {}, "one_of_its_routes": "Cu(dmap)2(g) → Cu(s) + 2 CH3N(CH3)CH2C(CH3)O(g) + H2(g)", "steps": [{"step": "Cu(dmap)2(g) → Cu(dmap)2*", "values": "as above"}, {"step": "Cu(dmap)2* → Cu(dmap)* + dmap*", "values": "as above"}, {"step": "Cu(dmap)* → Cu* + dmap*", "values": "as above"}, {"step": "dmap* → CH3N(CH3)CH2C(CH3)O* + H*", "times": "2", "values": "as above"}, {"step": "CH3N(CH3)CH2C(CH3)O* → CH3N(CH3)CH2C(CH3)O(g)", "times": "2", "values": "as above"}, {"step": "2 H* → H2*", "values": "as above"}, {"step": "H2* → H2(g)", "values": "as above"}, {"step": "Cu* → Cu(s)", "values": "as above"}]}, "by_thermodynamics": {"about": "Each reactant's most favourable overall reaction by itself or with the film, whatever its rate, among the calculated solids and this network's gases, by rev-vdW-DF2's free energy at 300 °C.", "Cu(dmap)2": {"reaction": "Cu(dmap)2(g) → Cu(s) + 3 C(s) + CO2(g) + N2(g) + 6 CH4(g)", "electronic energy, and free energy at 200, 300 and 400 °C with each gas at 1 bar, in eV": {"rev-vdW-DF2": [-3.91, -9.41, -10.43, -11.43], "r²SCAN+rVV10": [-3.74, -9.24, -10.25, -11.26], "optB88-vdW": [-3.98, -9.49, -10.5, -11.51], "RPBE": [-5.63, -11.13, -12.14, -13.15]}, "agreement": "The functionals agree on the sign at 300 °C, where they differ by up to 1.89 eV, or 17% of its mean size."}, "Si2H6": {"reaction": "15/2 Cu(s) + Si2H6(g) → 1/2 Cu15Si4(s) + 3 H2(g)", "electronic energy, and free energy at 200, 300 and 400 °C with each gas at 1 bar, in eV": {"rev-vdW-DF2": [-1.09, -2.24, -2.45, -2.66], "r²SCAN+rVV10": [-1.32, -2.47, -2.68, -2.89], "optB88-vdW": [-0.63, -1.78, -1.99, -2.2], "RPBE": [-0.73, -1.88, -2.09, -2.31]}, "agreement": "The functionals agree on the sign at 300 °C, where they differ by up to 0.69 eV, or 30% of its mean size."}}, "decomposition_in_the_gas": {"method": "Single points in Gaussian bases in our DFT code, on PBE0-D3(BJ) structures, for the single steps that a search with the learned potential OrbMol-v2 found likeliest. Saddles have transition-state theory's rates, and bonds that break without one a ceiling, from rejoining at every collision. The rates are for 10 Pa of the vapour in 100 Pa of N2, and are forward ones alone, so less is lost where the products rejoin. Surfaces, chains and routes of several steps aren't counted, and can be far faster. Against 5 measured rates of silanes' and aluminium alkyls' eliminations at high pressure, the rates were off by a mean factor of 18.1 in ωB97M-V, 19.8 in PBE0-D3(BJ) and 86.0 in r²SCAN-D4. As free-energy barriers, in ωB97M-V, 8 differences between them of over 0.2 eV (0.68 on average) were 29% off, and 100% had the right sign. So ωB97M-V missed our pass mark (tenfold, with differences under 50% off and 85% right in sign). No transition metal's rate was checked, nor the slowing at low pressure. These rates aren't in the simulation.", "Cu(dmap)2": {"fastest_at_400_°C": "Cu(dmap)2 → CuH(dmap) + CH3N(CH3)CH2C(CH3)O", "log10 of the calculated channels' forward rate per second at 200, 300 and 400 °C": {"ωB97M-V": [-3.4, -0.4, 1.7], "PBE0-D3(BJ)": [-2.5, 0.4, 2.4], "r²SCAN-D4": [-1.3, 1.3, 3.2], "ωB97M(2)": [-3.2, -0.2, 1.9]}}, "Si2H6": {"fastest_at_400_°C": "Si2H6 → SiH4 + SiH2", "doubts": ["Some of these results are doubtful; see the notes after them."], "log10 of the calculated channels' forward rate per second at 200, 300 and 400 °C": {"ωB97M-V": [-7.6, -3.8, -1.2], "PBE0-D3(BJ)": [-9.8, -5.4, -2.5], "r²SCAN-D4": [-9.9, -5.5, -2.6], "ωB97M(2)": [-8.0, -4.1, -1.5], "CCSD(T)": [-8.0, -4.1, -1.5]}, "notes_on_the_results": {"doubts": ["This molecule is one of the check's. At 327 °C and high pressure, ωB97M-V's rate for single molecules is 25 times too fast."]}}}}, "simulated_growth": {"about": "Simulated every 25 °C. Growth is the metal's atoms a nm² in the last cycle, and counts from 0.15. It's unlimited, as in chemical vapour deposition, if it's over 30 or if a dose of the precursor by itself still deposits over a quarter as much after 200 to 1,900 s of it, on the shared steps, which lack any traps or routes that this cycle's add. That deposit may then still be changing, by tenfold or more. What one reactant deposits otherwise is named at about that share, and etching is a net loss of the metal. Such rates assume an endless supply of gas. Self-limited growth needn't be saturated, since the cycle may clear the residues that stop a reactant by itself. A window is where growth is self-limited, the metal's share of the deposit is within 9 at.% of the film's, the precursor doesn't go on depositing with its residues, and no foreign solid is named. One is named only if it's favoured at the end of every dose (in unlimited growth, of the precursor's), among the elements and the incomplete set of compounds, nearly all binary, that were calculated. The face also has to hold over one atom a nm² of each of its foreign elements, even if only in whole ligands, so a solid may be favoured within a window too. Of several, the one that gains most for each of its atoms is named, though another may be more stable. Where the cycles swing, and no solid passes that test in all of them, one that passes it in over half of them is named. All four functionals put every checked deposition from a halide, a carbonyl or RuO4 too far uphill, by about half of its enthalpy's mean size, so a lack of growth, or etching, may be false even where they agree.", "doubt": "Its outcome depends on steps whose tops weren't found. Published ALD with this precursor runs at 80 to 175 °C, so any deposition by itself there, and the unlimited growth that follows from it, are probably false. As the precursor lands, a ligand already lets go of much of its hold on the metal, so its binding includes that, and its first barriers aren't those of the whole molecule. Whether a search finds such a form is partly chance, and can make similar precursors' binding differ by over 2 eV. The precursor's carbon has no sink in the model's main runs, so any that stays shuts the face, and limits the growth by assumption. A lack of deposition by the precursor alone, or a window's upper end, is therefore no sign that it's stable. In the other limit, if its carbon can also become graphite with no barrier, which may be too easy, the precursor alone first goes on depositing at 50 °C in rev-vdW-DF2. Only bare C atoms and chains become graphite, so any other fragments can jam the face, and delay that by over 100 K.", "rev-vdW-DF2": {"outcomes": {"50 °C": "unlimited growth", "75 to 200 °C": "unlimited growth, with solid Si favoured", "225 to 350 °C": "unlimited growth", "375 to 525 °C": "unlimited growth, with solid Cu15Si4 favoured", "550 to 650 °C": "unlimited growth, with solid Si favoured"}, "°C": [100, 150, 200, 250, 300, 350, 400], "Cu in a cycle": [1000, 2500, 14000, 65000, 130000, 130000, 120000], "Cu from the precursor alone, with no sink for its carbon": [1000, 2500, 14000, 65000, 130000, 130000, 120000], "Cu from the precursor alone, if its residues can form solids, and its carbon graphite, with no barrier": [1000, 2500, 14000, 65000, 130000, 130000, 120000], "C left in broken ligands by its first dose": [0, 0, 0, 0, 0, 0, 0]}, "r²SCAN+rVV10": {"outcomes": {"50 °C": "unlimited growth, with solid Cu15Si4 favoured", "75 to 325 °C": "unlimited growth, with solid Si favoured", "350 to 425 °C": "unlimited growth, with solid SiC favoured", "450 to 625 °C": "unlimited growth, with solid C favoured", "650 °C": "unlimited growth, with solid Si favoured"}, "°C": [100, 150, 200, 250, 300, 350, 400], "Cu in a cycle": [330, 680, 5400, 22000, 82000, 130000, 120000], "Cu from the precursor alone, with no sink for its carbon": [330, 760, 5400, 22000, 82000, 130000, 120000], "Cu from the precursor alone, if its residues can form solids, and its carbon graphite, with no barrier": [330, 760, 5400, 22000, 82000, 130000, 120000], "C left in broken ligands by its first dose": [0, 0.13, 0.042, 0.024, 0.014, 0.0089, 0.43]}, "optB88-vdW": {"outcomes": {"50 °C": "unlimited growth", "75 to 125 °C": "unlimited growth, with solid Si favoured", "150 to 550 °C": "unlimited growth", "575 to 650 °C": "unlimited growth, with solid Cu15Si4 favoured"}, "°C": [100, 150, 200, 250, 300, 350, 400], "Cu in a cycle": [88, 920, 8300, 38000, 120000, 130000, 120000], "Cu from the precursor alone, with no sink for its carbon": [88, 910, 8300, 38000, 120000, 130000, 120000], "Cu from the precursor alone, if its residues can form solids, and its carbon graphite, with no barrier": [88, 910, 8300, 38000, 120000, 130000, 120000], "C left in broken ligands by its first dose": [0, 0, 0, 0, 0, 0, 0]}, "RPBE": {"outcomes": {"50 to 275 °C": "no growth of Cu, with solid Cu15Si4 favoured", "300 to 650 °C": "no growth of Cu, with solid Si favoured"}, "°C": [100, 150, 200, 250, 300, 350, 400], "Cu in a cycle": [0, 0, 0, 0, 0, 0, 0], "Cu from the precursor alone, with no sink for its carbon": [0, 0, 0, 0, 0, 0, 0], "Cu from the precursor alone, if its residues can form solids, and its carbon graphite, with no barrier": [0, 0, 0, 0, 0, 0, 0], "C left in broken ligands by its first dose": [0, 0, 0, 0, 0, 0, 0], "at_400_°C_where_the_cycles_give_no_growth": {"left_on_each_nm2": {"Si*": 14}, "most_limiting_step": "Cu(dmap)2* → Cu(dmap)* + dmap*, in the dose and purge of Cu(dmap)2. Its barrier on the bare face is 0.59 eV. Made ten times faster both ways, it raises the growth a few cycles later from 2.9e-06 to 2.1e-05, the most of 15 tried that pile up no residue. Over the last 20 of 200 more cycles the mean growth is 2.1e-05 with that haste, and 2.9e-06 without."}}, "rev-vdW-DF2, if every adsorbate crowds every other": {"50 to 650 °C": "no growth of Cu, with solid Si favoured"}}, "one_simulated_cycle": {"about": "Cycle 5 of rev-vdW-DF2's simulation at 50 °C, on each nm². Only the largest amounts are given.", "doses": [{"dose": "Cu(dmap)2", "gases_given_off_less_taken_up": {"CH3N(CH3)CH2C(CH3)O(g)": 2600, "Cu(dmap)2(g)": -1600, "H2(g)": 1000, "Hdmap(g)": 490, "SiH3OCH(CH2N(CH3)2)(CH3)(g)": 14, "SiH4(g)": 0.011}, "left_after_its_purge": {"dmap*": 2.0, "H*": 0.87, "SiHOCH(CH2N(CH3)2)(CH3)*": 0.21}}, {"dose": "Si2H6", "gases_given_off_less_taken_up": {"SiH4(g)": 30, "Si2H6(g)": -23, "H2(g)": 6.6, "SiH3OCH(CH2N(CH3)2)(CH3)(g)": 0.84, "CH3N(CH3)CH2C(CH3)O(g)": 0.13}, "left_after_its_purge": {"Si*": 14, "dmap*": 1.3, "H*": 0.34}}]}, "simulated_window_up_to_400_°C": {"rev-vdW-DF2": "none", "r²SCAN+rVV10": "none", "optB88-vdW": "none", "RPBE": "none", "agreement": "No functional has one.", "rev-vdW-DF2, if every adsorbate crowds every other": "none", "solids_within_a_cycle": "At 50 °C rev-vdW-DF2 favours solid Si after Si2H6, by 0.16 eV an atom. The model keeps such atoms on top, for another dose to remove, so a real film may be less pure, or that solid."}}